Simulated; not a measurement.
{"formula": "BaMn2Ge2", "space_group": "I4/mmm", "property": "surface energy and work function", "of": {"face": "(1 0 1)", "termination": "Ge, with Mn at 0.51 Å beneath it as cut"}, "method": {"name": "r²SCAN on a slab", "program": "dft", "known_error": "In our r²SCAN tests on four faces of Fe and Ni, work functions were 0.25 to 1.0 eV too low, and Fe's mean surface energy matched measurement; other magnets' are untested."}, "notes": ["The slab was started in the crystal's magnetic order, and no other was tried at the face.", "The surface stress is rough: in our test on one face of a metal, it went from 0.8 to 1.9 N/m with the mesh and the thickness.", "The moments are sizes, for each element's outermost atoms, however deep those lie. Each is within a sphere whose radius is about 0.4 of its atom's shortest bond, so a change in that bond at the face changes the value by that alone.", "The slab is bare and stoichiometric. A learned potential (PET-OMat) chose its cut and starting positions, from which r²SCAN relaxed it. A reconstruction may have been missed, and no other thickness was tried.", "The remaining notes are on the crystal's structure and ground state.", "r²SCAN can give a metal moments that are too large, or that the real one lacks, and can choose the wrong order.", "r²SCAN's large moments on Mn made several metals' volumes over 5% too large in our tests."], "structure": {"cell": {"a": 4.472, "c": 10.969}, "sites": [["Ba", "2a", 0, 0, 0], ["Mn", "4d", 0, 0.5, 0.25], ["Ge", "4e", 0, 0, 0.3729]], "relaxed_in": "r²SCAN", "starting_structure": "a calculated one from the Materials Project", "slab": {"atoms": 20, "thickness_A": 16.6, "surface_cell": {"a": 4.47, "b": 6.33, "gamma": 110.7}}}, "values": {"surface_energy_J_per_m2": 1.13, "work_function_eV": 4.47, "tensile_surface_stress_averaged_over_directions_N_per_m": -0.1, "outer_atoms_move_out_from_slab_middle_A": {"Ge": -0.12}, "moment_within_spheres_of_topmost_atoms_μB": {"Mn": 3.71}, "their_moment_within_spheres_in_the_crystal_μB": {"Mn": 3.92}}, "ground_state": {"method": "r²SCAN", "program": "dft", "energy_above_hull_meV_per_atom": 0, "magnetic_order": "antiferromagnetic"}, "notes_on_the_results": {"notes": ["The cut breaks 15.1 Ba–Ge (3.46 Å), 7.6 Ba–Mn (3.54 Å), 7.6 Mn–Ge (2.61 Å), 7.6 Mn–Mn (3.16 Å) and 3.8 Ge–Ge (2.79 Å) bonds per nm², for the two new faces together.", "Another cut of this face gives 1.05 J/m²."]}, "run_times": {"this_property": ["The learned potential PET-OMat, first guess at the structure, which DFT may not use (5 atoms): 6 s on 4 vCPUs (AMD EPYC).", "The learned potential PET-OMat, screening and relaxations of candidate slabs, 3 runs (at most 96 atoms): from 30 s (1 face) to 1.8 min (13 faces) on 16 vCPUs (Intel Xeon), summing to 2.9 min.", "r²SCAN relaxation in a fixed cell, 4 runs (spin-polarised, cell with vacuum, 5 steps): from 73 s (20 atoms, 36 k-points) to 7.5 min (40 atoms, 30 k-points) on 16 vCPUs (Intel Xeon), summing to 15 min.", "r²SCAN single point, 8 runs (spin-polarised): from 50 s (20 atoms, 81 k-points, cell with vacuum) to 5.8 min (25 atoms, 91 k-points, cell with vacuum) on 16 vCPUs (Intel Xeon), summing to 18 min.", "Together these used 9.7 vCPU-hours.", "These runs were for 4 cuts of its faces together."]}}